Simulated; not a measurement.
{"formula": "LiTaO3", "space_group": "R3c", "property": "a dopant's or impurity's charge states, levels and formation energy", "of": {"defect": "Na on Ta's site"}, "series": ["Guests on Ta's site in LiTaO3 (R3c)", "Na on Ta's site in different crystals"], "results": {"r²SCAN": {"method": {"name": "r²SCAN supercell at one k-point, searched from several starting structures in PBEsol, corrected for its size, and set against HSE06's band edges, with the energies of the states that are stable or nearly so from a larger supercell of 190 atoms", "program": "VASP 6.6.1 for the supercells and the alignment of the band edges, and our DFT code for the host's permittivities, gap in HSE06 and competing phases, with our own scripts for the search, the relaxations and the size correction", "known_error": "As it's run here, against 16 measured levels of s and p elements on a site (12 in Si or Ge), this method was 0.09 eV off on average, or 7% of the gap (34% at worst), where guessing mid-gap is 31% off. That passed our mark. It gave no value for 2 more. The tests of the method as it's run here weren't blind: the calculation, and our rules for which values count, were refined after results on those cases had been seen, though nothing was fitted to them. Formation energies were checked only for 8 interstitial 3d metals in Si, and were 0.43 eV (16%) from measured ones on average, and mostly too low.", "formation_energies": "They are VASP's, all raised by 0.12 eV, which is our DFT code's difference from it on single points at a charge of −4, each with its own elements. That is because VASP's PAW files here are lighter. At a charge of +3 the shifted energy still lies about 0.23 eV above our DFT code's."}, "values": {"host_band_gap_in_HSE06_eV": 5.44, "stable_charges": [0, -4], "further_charges_may_be_stable": true, "transition_levels": [{"charges": "0/-4", "above_valence_band_eV": 1.82}], "formation_energy_with_fermi_level_at_valence_band_top_eV": {"0": 6.77, "-1": 8.95, "-2": 10.63, "-4": 14.06}, "formation_energy_with_fermi_level_in_mid_gap_eV": 3.18, "growth_for_these_energies": {"favours_the_defect": "most", "chemical_potentials_from_elements_at_0_K_eV": {"Na": -2.7, "Ta": -8.49}, "in_equilibrium_with": ["O₂ gas at 1000 K and 1 bar", "solid Li₃TaO₄ (structure from our own calculations)", "solid NaTaO₃ from the Materials Project"]}}, "bader_charges": {"method": "Bader's partition of r²SCAN's density in our DFT code, on VASP's structures and spins, in units of e. They are usually much smaller than formal charges.", "by_the_cell's_charge": {"+4": {"guest": 0.89, "atom_that_it_replaces": 3.05, "nearest_neighbours": [{"element": "O", "count": 6, "mean_charge": -0.7, "in_the_perfect_crystal": -1.32}]}, "+3": {"guest": 0.89, "atom_that_it_replaces": 3.05, "nearest_neighbours": [{"element": "O", "count": 5, "mean_charge": -0.74, "in_the_perfect_crystal": -1.32}]}, "+1": {"guest": 0.86, "atom_that_it_replaces": 3.05, "nearest_neighbours": [{"element": "O", "count": 6, "mean_charge": -0.78, "in_the_perfect_crystal": -1.32}]}, "0": {"guest": 0.86, "atom_that_it_replaces": 3.05, "nearest_neighbours": [{"element": "O", "count": 6, "mean_charge": -0.9, "in_the_perfect_crystal": -1.32}]}, "−4": {"guest": 0.86, "atom_that_it_replaces": 3.05, "nearest_neighbours": [{"element": "Li", "count": 2, "mean_charge": 0.9, "in_the_perfect_crystal": 0.91}, {"element": "O", "count": 6, "mean_charge": -1.31, "in_the_perfect_crystal": -1.32}]}}}, "second_code": {"method": "Our DFT code repeated the stable states in r²SCAN as single points on VASP's structures and spins, with its own PAW files and its own energies of the elements. It then searched each for a lower electronic state, with the spin free and the atoms held. The structures, the band edges, any change in a larger supercell and any hydrogen-like estimate are taken from the first calculation, so those aren't checked.", "levels_above_valence_band": {"(0/−4)": {"VASP_eV": 1.82, "dft_eV": 1.84, "difference_as_percent_of_the_gap": 0.4}}, "formation_energy_from_the_elements_in_mid_gap": {"VASP_eV": 8.85, "dft_eV": 8.98, "difference_as_percent": 1.4}, "search_by_charge": {"+4": "It found no state more than 0.05 eV lower.", "+3": "It found no state more than 0.05 eV lower.", "+1": "It found no state more than 0.05 eV lower.", "0": "It found no state more than 0.05 eV lower.", "−4": "It found no state more than 0.05 eV lower."}}}, "HSE06": {"method": {"name": "HSE06 supercell at one k-point, with the atoms relaxed from where r²SCAN left them after a search in PBEsol, and corrected for its size, with r²SCAN's changes of energy in a larger supercell of 190 atoms", "program": "Our DFT code, after the semilocal runs in VASP 6.6.1, with our own scripts for the search, the relaxations and the size correction", "known_error": "As it's run here, against 18 measured levels of s and p elements on a site (13 in Si or Ge), this method was 0.08 eV off on average, or 9% of the gap (36% at worst), and mostly too high, where guessing mid-gap is 32% off. That passed our mark. The tests of the method as it's run here weren't blind: the calculation, and our rules for which values count, were refined after results on those cases had been seen, though nothing was fitted to them."}, "values": {"host_band_gap_eV": 5.43, "stable_charges": null, "transition_levels": [{"charges": "+4/+3", "above_valence_band_eV": null, "below_conduction_band_eV": null}, {"charges": "+3/+2", "above_valence_band_eV": null, "below_conduction_band_eV": null}, {"charges": "+2/0", "above_valence_band_eV": null, "below_conduction_band_eV": null}, {"charges": "0/-4", "above_valence_band_eV": 1.94}]}}, "DD-RSH-CAM": {"method": {"name": "DD-RSH-CAM supercell at one k-point, with the atoms relaxed from where r²SCAN left them after a search in PBEsol, and corrected for its size, with r²SCAN's changes of energy in a larger supercell of 190 atoms", "program": "Our DFT code, after the semilocal runs in VASP 6.6.1, with our own scripts for the search, the relaxations and the size correction", "known_error": "As it's run here, against 16 measured levels of s and p elements on a site (13 in Si or Ge), this method was 0.10 eV off on average, or 10% of the gap (42% at worst), and mostly too high, where guessing mid-gap is 31% off. That passed our mark. It gave no value for 2 more. The tests of the method as it's run here weren't blind: the calculation, and our rules for which values count, were refined after results on those cases had been seen, though nothing was fitted to them."}, "values": {"host_band_gap_eV": 6.54, "stable_charges": null, "transition_levels": [{"charges": "+4/+2", "above_valence_band_eV": null, "below_conduction_band_eV": null}, {"charges": "+2/0", "above_valence_band_eV": null, "below_conduction_band_eV": null}, {"charges": "0/-4", "above_valence_band_eV": 2.76, "below_conduction_band_eV": 3.78}]}}}, "formation_energy_from_the_elements_in_mid_gap": {"about": "The guest comes from its element at 0 K, and any atom that it replaces returns to its own, so no compound limits their chemical potentials. The Fermi level is in the middle of HSE06's gap, and each method has its own lowest charge there. The elements have r²SCAN's structures and magnetic orders in each method, but for weak moments and moves worth under 0.05 eV, and any change that r²SCAN found in a larger supercell is added in each. Unless it's noted otherwise, the r²SCAN and rev-vdW-DF2 values are VASP's, shifted by our DFT code's difference from it on single points in r²SCAN. The HSE06 value comes from the same code and supercells as its levels, with no dispersion forces. The rev-vdW-DF2 value comes from single points in VASP on r²SCAN's structures and spins, at each charge within 0.5 eV of the lowest in r²SCAN. HSE06's and rev-vdW-DF2's formation energies haven't been checked against measurements. HSE06's value rests on elemental Ta, and a hybrid is poorly suited to a metal with partly filled d bands.", "r²SCAN": {"program": "VASP, shifted towards our DFT code", "charge": -4, "energy_eV": 8.98}, "HSE06": {"program": "our DFT code", "charge": -4, "energy_eV": 9.18, "by_charge_with_fermi_level_at_valence_band_top_eV": {"0": 12.28, "−4": 20.04}}, "rev-vdW-DF2": {"program": "VASP, shifted towards our DFT code", "charge": -4, "energy_eV": 8.65}, "agreement": {"on_the_sign": "they agree", "spread_eV": 0.53, "spread_as_percent_of_the_mean_size": 6}}, "explaining_quantities": {"about": "These are for the first supercell, and the charges that came out stable, except those whose energy is only an estimate. Each functional relaxes from the last one's structure, and stops once it's predicted to gain under 8 meV more (16 in r²SCAN, after its first step), so distances may be a few hundredths of an Å off its own minimum, or still the last one's. One k-point can split bonds that should be equal, by as much as 6% for a soft centre in a narrow gap, and so a splitting of that size doesn't show a real distortion. A guest's move off its site may be false too. Orbitals are Kohn–Sham ones at the supercell's one k-point, which misses the band edges, and count from that functional's own valence-band top with no correction for the cell's charge, so they aren't transition levels. The nearest atoms needn't all be bonded.", "host_band_edges_on_r²SCAN's_structure_with_the_mean_potentials_aligned": {"r²SCAN": {"valence_band_top_eV": 0.0, "conduction_band_bottom_eV": 4.33}, "HSE06": {"valence_band_top_eV": -0.72, "conduction_band_bottom_eV": 4.71}}, "host_static_permittivity_in_r²SCAN_principal_values": [34.2, 39.5, 39.5], "r²SCAN": {"moments_and_shares": "within VASP's atomic spheres", "nearest_atoms_of_the_replaced_atom_Å": {"O": [1.92, 1.92, 1.92, 2.06, 2.07, 2.07]}, "by_charge": {"+4": {"is_settled": false, "nearest_atoms_Å": {"O": [2.16, 2.2, 2.2, 2.21, 2.34, 2.51], "Li": [2.65]}, "guest_off_its_site_Å": 0.78, "largest_move_of_a_host_atom_Å": 1.52, "the_cell's_moment_μB": 0, "highest_filled_orbital": {"eV": 0.65, "percent_on_the_guest": 0}, "lowest_empty_orbital": {"eV": 3.97, "percent_on_the_guest": 1}}, "+3": {"is_settled": false, "nearest_atoms_Å": {"O": [2.09, 2.14, 2.2, 2.21, 2.29], "Li": [2.74]}, "guest_off_its_site_Å": 0.74, "largest_move_of_a_host_atom_Å": 1.82, "the_cell's_moment_μB": 1, "moment_on_the_guest_μB": 0.0, "highest_filled_orbital": {"eV": 0.18, "percent_on_the_guest": 0}, "lowest_empty_orbital": {"eV": 0.96, "percent_on_the_guest": 0}}, "+1": {"is_settled": false, "nearest_atoms_Å": {"O": [2.03, 2.04, 2.1, 2.16, 2.2, 2.25], "Li": [2.54]}, "guest_off_its_site_Å": 0.49, "largest_move_of_a_host_atom_Å": 1.99, "the_cell's_moment_μB": 1, "moment_on_the_guest_μB": 0.0, "highest_filled_orbital": {"eV": 0.16, "percent_on_the_guest": 0}, "lowest_empty_orbital": {"eV": 0.85, "percent_on_the_guest": 0}}, "0": {"nearest_atoms_Å": {"O": [2.08, 2.08, 2.1, 2.12, 2.16, 2.19], "Li": [2.56]}, "guest_off_its_site_Å": 0.38, "largest_move_of_a_host_atom_Å": 1.92, "the_cell's_moment_μB": 0, "highest_filled_orbital": {"eV": 0.68, "percent_on_the_guest": 0}, "lowest_empty_orbital": {"eV": 4.12, "percent_on_the_guest": 0}}, "-4": {"nearest_atoms_Å": {"O": [2.17, 2.18, 2.18, 2.18, 2.18, 2.19], "Li": [2.55, 2.63]}, "guest_off_its_site_Å": 0.13, "largest_move_of_a_host_atom_Å": 1.49, "the_cell's_moment_μB": 0, "highest_filled_orbital": {"eV": 0.22, "percent_on_the_guest": 0}, "lowest_empty_orbital": {"eV": 4.31, "percent_on_the_guest": 0}}}}, "HSE06": {"moments_and_shares": "Hirshfeld's and Voronoi's, in our DFT code", "nearest_atoms_of_the_replaced_atom_Å": {"O": [1.91, 1.91, 1.91, 2.06, 2.06, 2.07]}, "by_charge": {"+4": {"is_settled": false, "nearest_atoms_Å": {"O": [2.16, 2.21, 2.22, 2.22, 2.38, 2.51], "Li": [2.66]}, "guest_off_its_site_Å": 0.78, "largest_move_of_a_host_atom_Å": 1.58, "the_cell's_moment_μB": 0, "highest_filled_orbital": {"eV": 0.74, "percent_on_the_guest": 1}, "lowest_empty_orbital": {"eV": 5.37, "percent_on_the_guest": 0}}, "+3": {"is_settled": false, "nearest_atoms_Å": {"O": [2.09, 2.13, 2.22, 2.23, 2.33], "Li": [2.71]}, "guest_off_its_site_Å": 0.77, "largest_move_of_a_host_atom_Å": 1.85, "the_cell's_moment_μB": 1, "moment_on_the_guest_μB": 0.01, "highest_filled_orbital": {"eV": 0.16, "percent_on_the_guest": 0}, "lowest_empty_orbital": {"eV": 2.55, "percent_on_the_guest": 1}}, "+2": {"is_settled": false, "nearest_atoms_Å": {"O": [2.12, 2.15, 2.17, 2.17, 2.26], "Li": [2.73]}, "guest_off_its_site_Å": 0.62, "largest_move_of_a_host_atom_Å": 1.69, "the_cell's_moment_μB": 0, "highest_filled_orbital": {"eV": 0.74, "percent_on_the_guest": 1}, "lowest_empty_orbital": {"eV": 5.47, "percent_on_the_guest": 0}}, "0": {"is_settled": false, "nearest_atoms_Å": {"O": [2.07, 2.08, 2.11, 2.13, 2.18, 2.21], "Li": [2.57]}, "guest_off_its_site_Å": 0.4, "largest_move_of_a_host_atom_Å": 1.95, "the_cell's_moment_μB": 0, "highest_filled_orbital": {"eV": 0.85, "percent_on_the_guest": 1}, "lowest_empty_orbital": {"eV": 5.61, "percent_on_the_guest": 0}}, "-4": {"is_settled": false, "nearest_atoms_Å": {"O": [2.18, 2.18, 2.19, 2.19, 2.19, 2.19], "Li": [2.54, 2.63]}, "guest_off_its_site_Å": 0.13, "largest_move_of_a_host_atom_Å": 1.49, "the_cell's_moment_μB": 0, "highest_filled_orbital": {"eV": 0.18, "percent_on_the_guest": 1}, "lowest_empty_orbital": {"eV": 5.46, "percent_on_the_guest": 0}}}}, "DD-RSH-CAM": {"moments_and_shares": "Hirshfeld's and Voronoi's, in our DFT code", "nearest_atoms_of_the_replaced_atom_Å": {"O": [1.9, 1.9, 1.91, 2.06, 2.06, 2.06]}, "by_charge": {"+4": {"is_settled": false, "nearest_atoms_Å": {"O": [2.15, 2.21, 2.22, 2.22, 2.41, 2.5]}, "guest_off_its_site_Å": 0.74, "largest_move_of_a_host_atom_Å": 1.61, "the_cell's_moment_μB": 0, "highest_filled_orbital": {"eV": 0.73, "percent_on_the_guest": 1}, "lowest_empty_orbital": {"eV": 6.56, "percent_on_the_guest": 0}}, "+2": {"is_settled": false, "nearest_atoms_Å": {"O": [2.14, 2.14, 2.15, 2.16, 2.25, 2.71]}, "guest_off_its_site_Å": 0.59, "largest_move_of_a_host_atom_Å": 1.71, "the_cell's_moment_μB": 0, "highest_filled_orbital": {"eV": 0.72, "percent_on_the_guest": 1}, "lowest_empty_orbital": {"eV": 6.68, "percent_on_the_guest": 0}}, "0": {"is_settled": false, "nearest_atoms_Å": {"O": [2.07, 2.09, 2.11, 2.12, 2.16, 2.2], "Li": [2.57]}, "guest_off_its_site_Å": 0.39, "largest_move_of_a_host_atom_Å": 1.95, "the_cell's_moment_μB": 0, "highest_filled_orbital": {"eV": 0.79, "percent_on_the_guest": 1}, "lowest_empty_orbital": {"eV": 6.74, "percent_on_the_guest": 0}}, "-4": {"is_settled": false, "nearest_atoms_Å": {"O": [2.18, 2.19, 2.19, 2.19, 2.19, 2.2], "Li": [2.54, 2.63]}, "guest_off_its_site_Å": 0.13, "largest_move_of_a_host_atom_Å": 1.48, "the_cell's_moment_μB": 0, "highest_filled_orbital": {"eV": 0.15, "percent_on_the_guest": 0}, "lowest_empty_orbital": {"eV": 6.59, "percent_on_the_guest": 0}}}}}, "structure": {"host": {"relaxed_in": "r²SCAN", "relaxed_by": "our DFT code", "cell": {"a": 5.137, "c": 13.801}, "sites": [["Li", "6a", 0, 0, 0], ["Ta", "6a", 0, 0, 0.2171], ["O", "18b", 0.0471, 0.3436, 0.286]], "starting_structure": "a measured one from the Crystallography Open Database"}, "defect_in_r²SCAN": {"supercell_vectors_Å": [[5.137, -8.898, 0.0], [-5.137, -8.898, 0.0], [-5.137, -2.966, -9.201]], "the_16_nearest_atoms_from_the_guest_by_charge_Å": {"+4, not settled": [["O", -1.68, -0.56, -1.24], ["O", -0.95, 1.62, 1.14], ["O", 0.27, -2.11, 0.56], ["O", 1.31, -1.31, 1.2], ["O", 0.8, 1.25, -1.81], ["O", 0.74, -2.25, -0.84], ["Li", -0.2, 2.55, -0.68], ["Li", -0.15, -0.58, -2.82], ["O", 1.54, 2.44, 1.36], ["O", -2.07, 2.31, -1.16], ["Li", -2.63, -2.1, -0.55], ["Li", 2.62, 0.87, 2.04], ["Li", -2.66, 0.86, 1.98], ["Ta", -2.69, 0.71, -2.05], ["O", -1.02, 3.12, 1.12], ["Ta", 2.74, 0.72, -2.0]], "+3, not settled": [["O", -0.46, 1.9, 0.74], ["O", -1.2, -0.49, -1.7], ["O", 1.04, -1.94, -0.12], ["O", 1.36, 0.83, -1.54], ["O", 1.94, -1.11, 0.51], ["Li", 0.47, 2.47, -1.08], ["O", 1.4, -2.08, -1.42], ["Li", -2.21, 1.02, 1.56], ["Li", 0.43, -0.4, -2.96], ["O", -2.88, -0.74, 0.75], ["Li", -2.17, -2.01, -1.0], ["O", -1.49, 2.46, -1.59], ["O", -1.39, -0.43, 2.99], ["Ta", -2.11, 0.86, -2.51], ["Ta", 0.58, 2.46, 2.37], ["O", -0.51, 3.38, 0.74]], "+1, not settled": [["O", 0.97, -1.47, -1.02], ["O", -1.76, 0.1, -1.02], ["O", 0.92, 1.58, -1.04], ["O", 0.19, 0.26, 2.14], ["O", -0.44, 1.39, 1.65], ["O", 1.49, 0.16, 1.68], ["Li", 0.07, 0.12, -2.54], ["Li", -2.65, -1.43, -0.36], ["Li", 2.7, -1.46, -0.28], ["Li", 0.09, 3.11, -0.26], ["Ta", 0.11, -2.85, -1.82], ["O", -1.52, -3.01, -0.78], ["Ta", -2.53, 1.54, -1.81], ["Ta", 2.56, 1.59, -1.8], ["O", -1.85, 3.05, -0.8], ["O", 3.56, 0.28, -0.78]], "0": [["O", 0.9, -1.51, -1.11], ["O", -1.76, 0.07, -1.11], ["O", 0.11, 0.12, 2.09], ["O", 0.88, 1.54, -1.16], ["O", -0.47, 1.39, 1.59], ["O", 1.52, 0.01, 1.57], ["Li", 0.03, 0.06, -2.56], ["Li", 2.62, -1.47, -0.32], ["Li", 0.04, 3.04, -0.32], ["Li", -2.67, -1.47, -0.46], ["Ta", 0.08, -2.9, -1.91], ["Ta", 2.52, 1.55, -1.9], ["Ta", -2.55, 1.48, -1.91], ["O", -1.57, -3.07, -0.9], ["Li", -2.52, 1.49, 2.04], ["O", 3.53, 0.24, -0.89]], "-4": [["O", -1.04, -1.44, 1.25], ["O", -0.71, 1.64, 1.24], ["O", 1.78, -0.19, 1.24], ["O", -1.7, 0.07, -1.36], ["O", 0.81, -1.5, -1.37], ["O", 0.92, 1.44, -1.36], ["Li", 0.0, 0.01, 2.55], ["Li", 0.0, 0.01, -2.63], ["Li", 2.46, -1.35, -0.45], ["Li", -0.04, 2.82, -0.46], ["Li", -2.46, -1.44, -0.5], ["Li", 0.03, -2.95, 1.68], ["Li", -2.56, 1.47, 1.69], ["Li", 2.56, 1.5, 1.68], ["Ta", 0.03, -2.93, -2.18], ["Ta", -2.56, 1.46, -2.18]]}}}, "notes": {"on all the methods": ["Charges from +4 to −4 were calculated, in a supercell of 80 atoms whose images lie 10.3 Å apart. There, at one mean-value k-point, away from Γ, VASP relaxed 184 defect structures with PBEsol, and then, with r²SCAN, the best at each charge that the defect held. A relaxation stops, often at its first step in the second functional, once it is predicted to gain under 4 meV more in the first or 8 meV in the second (16 after its first step), and that gain is counted. One that runs out of steps may have up to 50 meV left. The size correction (after Kumagai and Oba) uses a static permittivity of 34 to 39 by axis. Of the structures in PBEsol, 96 began from random distortions, at charges of +4, +3, +2, +1, 0, −1, −2 and −4, and eight of these came to no usable end. Where PBEsol left other forms near the best there, the lowest few were relaxed in r²SCAN too. Last, ten in PBEsol began from the best structure of a nearby charge, which led to a lower state at a charge of +2, +1 and 0. That stage, with its finds carried to nearby charges, lowered the first supercell's own state by 0.66 eV at +2, 0.59 eV at +1, 0.56 eV at 0 and 0.42 eV at −2.", "Only the nearest neighbours are listed, so longer bonds may be left out.", "Every value leaves out spin–orbit coupling, which in r²SCAN narrows the host's gap by 0.12 eV (3%).", "The host was relaxed with its symmetry kept. On a coarser k-mesh that both codes took, VASP's gap with the supercell's PAW files differs from our DFT code's in HSE06 by −0.098 eV (−1.8%), and in DD-RSH-CAM by −0.198 eV (−3.0%). The conduction-band bottom is set by our DFT code's gap, so depths below it from VASP's cells would change by as much against VASP's own.", "DD-RSH-CAM's share of exact exchange comes from the electronic permittivity in r²SCAN, and wasn't made self-consistent. Fitted to the screening in the random-phase approximation on r²SCAN's bands, its inverse range is 1.42 Å⁻¹.", "The search can still miss a lower structure. In 91 settled defects of a random sample, twelve further random starting structures at each charge that they held lowered the least energy at some Fermi level by over 0.1 eV in 11, in r²SCAN's first supercell. The median of those falls was 0.4 eV (17% of the gap), and the largest 1.9 eV. Counting unstable charges too, 27 of 424 states fell by over 0.1 eV. This record's values include no such further random structures.", "At a charge of −2, the search's last stage replaced its earlier state, for a gain of under 0.5 eV. That earlier state could still be the lower in a larger supercell or a hybrid.", "To scale any error here, 0.1 eV is 1.8% of this crystal's gap in HSE06. The tests and other runs of ours that the methods' notes cite mostly used earlier builds of the programs."], "on r²SCAN": ["Aligned by the mean electrostatic potential, HSE06's valence-band top lies 0.72 eV below r²SCAN's, and its conduction-band bottom 0.38 eV above r²SCAN's, whose gap is 4.33 eV with the supercell's settings. Unless it is said below, a deep level stays put while those edges move, so its depth changes by that edge's shift.", "With r²SCAN, VASP also relaxed the states that are stable or nearly so in a larger supercell, of 190 atoms whose images lie 13.7 Å apart, and corrected them likewise. That changed their energies by −0.01 eV at +4, +0.18 eV at +3, +0.17 eV at +2, +0.05 eV at +1, −0.07 eV at 0, −0.10 eV at −1, −0.04 eV at −2, −0.02 eV at −3 with the hole trapped and −0.03 eV at −4. The results include those changes, while the structures and the relaxation that follows a capture are the first cell's. Any other charge takes the change of the nearest one that was repeated without a trapped carrier. Counting from the valence-band top, the first cell alone gave (+4/+3) at 1.00 eV; (+3/+2) at 1.29 eV; (+2/+1) at 1.34 eV; (+1/0) at 1.52 eV; (0/−4) at 1.81 eV. Not all of that is settled. A still larger cell might move (+4/+3) and (+1/0) by up to as much again, either way.", "The level (0/−4) takes more than one electron at once (negative U), and there the charge −1 lies 0.36 eV higher, −2 lies 0.22 eV higher and −3 lies 0.15 eV higher with its hole self-trapped (and its self-interaction taken out).", "At a charge of −4, it has 6 O at 2.18 Å and 2 Li at 2.55 to 2.63 Å, where Ta had 6 O at 1.91 to 2.07 Å, and one Li atom has moved 1.5 Å towards the defect's site. At a charge of 0, it has 6 O at 2.08 to 2.19 Å, where Ta had 6 O at 1.91 to 2.07 Å, and lies 0.4 Å off the site, and one O atom has moved 1.9 Å off its site, and two O have formed a bond of 1.48 Å. At a charge of +1, with one unpaired electron and 84% of the atoms' spin on three O, it has 6 O at 2.03 to 2.25 Å, where Ta had 6 O at 1.91 to 2.07 Å, and lies 0.5 Å off the site, and one O atom has moved 2.0 Å off its site, and two O have formed a bond of 1.38 Å. At a charge of +3, with one unpaired electron and 85% of the atoms' spin on three O, it has 5 O at 2.09 to 2.29 Å, where Ta had 6 O at 1.91 to 2.07 Å (of which 1 O is now 2.88 Å away), and lies 0.7 Å off the site, and one O atom has moved 1.8 Å off its site, and two O have formed a bond of 1.36 Å. At a charge of +4, it has 6 O at 2.16 to 2.51 Å, where Ta had 6 O at 1.91 to 2.07 Å, and lies 0.8 Å off the site, and one O atom has moved 1.5 Å off its site, and two O have formed a bond of 1.46 Å.", "At a charge of −2 it or the atoms near it can rearrange, but the best such structure that was found misses being stable by 0.22 eV where it comes nearest: it has 6 O at 2.16 to 2.47 Å, where Ta had 6 O at 1.91 to 2.07 Å, and one O atom has moved 0.8 Å away from the defect's site, and two O have formed a bond of 1.51 Å.", "At a charge of 0 the defect can capture an electron from the conduction-band bottom, which frees 3.26 eV. Its luminescence isn't settled, since in one parabola the forces would account for under half of the relaxation within the cell (as where a bond forms or breaks, or more rarely where one k-point sets the two states' unlike orientations apart in energy). The atoms then move, by 7.9 amu^½ Å in mass-weighted distance. Any error in HSE06's gap passes into these energies. This capture is at the level (0/−1), 2.18 eV above the valence-band top and 3.26 eV below the conduction-band bottom. That isn't among the levels above, since the state at a charge of −1 misses being stable by 0.36 eV where it comes nearest. In that state, with one unpaired electron and 92% of the atoms' spin on two O, it has 6 O at 2.06 to 2.28 Å, where Ta had 6 O at 1.91 to 2.07 Å, and lies 0.4 Å off the site, and 2 O atoms have moved 0.8 to 0.9 Å off their sites, and two O have formed a bond of 1.35 Å.", "At a charge of +1, but for the move of the valence-band top to HSE06's, holes are bound hardly more deeply than in the perfect crystal, if at all, and may lie on the host. So that charge isn't counted. Whether a charge more positive than 0 is stable isn't known, since that turns on an energy that this method can't give.", "These numbers aren't settled, and are only for information. With the Fermi level at the valence-band top, the formation energy came out at 1.67 eV at a charge of +4, 2.86 eV at +3, 4.15 eV at +2 and 5.37 eV at +1. Counted from the valence-band top, the runs put the level (+4/+3) at 1.19 eV, the level (+3/+1) at 1.25 eV and the level (+1/0) at 1.40 eV.", "With the Fermi level at the valence-band top, the formation energy is 12.38 eV at a charge of −3. By these runs that charge is never stable.", "O₂ is taken as no richer than at 1000 K and 1 bar, and all else is at 0 K. With the Fermi level less than 1.92 eV below the conduction-band bottom its energy is below zero, so it would form until it had pushed the Fermi level back.", "In such a compound of Ta, HSE06's gap may be too wide as well as too narrow, and the levels' depths err with it. The edges' error also passes into the formation energies of charged states, and of those with a shallow or localised carrier.", "The chemical potentials rest on energies at 0 K in r²SCAN, by our DFT code, of the elements, the host and any competing phases, each relaxed within its symmetry and searched for lower magnetic states in small cells. Those phases were picked from lists of known and predicted crystals by earlier calculations and learned potentials' estimates, so one may have been missed. Unmeasured cells that seem to be only the host with a little of the guest weren't counted.", "Between the charges +4 and +3 this Na's Bader charge changes by only 0.01 e, so the carriers that make that difference probably lie mostly on the host's atoms.", "Between the charges +3 and +1 this Na's Bader charge changes by only 0.03 e, so the carriers that make that difference probably lie mostly on the host's atoms.", "Between the charges +1 and 0 this Na's Bader charge changes by only 0.01 e, so the carriers that make that difference probably lie mostly on the host's atoms.", "Between the charges 0 and −4 this Na's Bader charge changes by only 0.01 e, so the carriers that make that difference probably lie mostly on the host's atoms.", "This Na has no valence electron left to give once the defect's charge is −4, so at 0 and +4 the further holes are on the host's atoms."], "on HSE06": ["Our DFT code then relaxed the perfect cell and nine of the defect's structures in HSE06, on the same lattice. The perfect cell's atoms moved by up to 0.02 Å, which gained 0.08 eV, and the defect's structures were given the same moves beforehand. The valence-band top and the gap of 5.43 eV are HSE06's by our DFT code for the crystal's own cell, whose atoms were relaxed likewise, but on a k-mesh and with its symmetry kept. That narrowed the gap by 0.01 eV.", "The study in r²SCAN has these doubts. At a charge of +1, but for the move of the valence-band top to HSE06's, holes are bound hardly more deeply than in the perfect crystal, if at all, and may lie on the host. So that charge isn't counted. Whether a charge more positive than 0 is stable isn't known, since that turns on an energy that this method can't give. The hybrid started only from its structures, so a level beside a charge of +1 isn't settled here either.", "At each structure's end our DFT code searched for a lower electronic state, with the net spin free. The atoms were held in that search, so it can miss a state that is lower only once they have moved. For the states that count it found none more than 0.03 eV lower.", "With r²SCAN, VASP also relaxed the states that are stable or nearly so in a larger supercell, of 190 atoms whose images lie 13.7 Å apart, and corrected them likewise. That changed their energies by −0.01 eV at +4, +0.18 eV at +3, +0.17 eV at +2, +0.05 eV at +1, −0.07 eV at 0, −0.10 eV at −1, −0.04 eV at −2, −0.02 eV at −3 and −0.03 eV at −4. HSE06 wasn't run in that cell, and its energies at those charges are given the same changes. A still larger cell might move a level by up to as much again, either way. Any other charge takes the change of the nearest one that was repeated without a trapped carrier. Where its own hole is spread and not trapped, that state takes the change of the one without it.", "As the Fermi level rises through the gap, the defect's charge seems to go from +4 to +3, then +2, then 0, then −4. (+4/+3) isn't settled, and came out 1.38 eV above the valence-band top and 4.05 eV below the conduction-band bottom. (+3/+2) isn't settled, and came out 1.38 eV above the valence-band top and 4.05 eV below the conduction-band bottom. (+2/0) isn't settled, and came out 1.46 eV above the valence-band top and 3.97 eV below the conduction-band bottom. It takes more than one electron at once (negative U), and there the charge −1 lies 0.28 eV higher, −2 lies 0.11 eV higher and −3 lies 0.48 eV higher.", "Counting from the valence-band top, the study from r²SCAN's energies, in HSE06's gap of 5.44 eV on r²SCAN's structure, has (+4/+3) at 1.19 eV; (+3/+1) at 1.25 eV; (+1/0) at 1.40 eV; (0/−4) at 1.82 eV. Not all of that study's levels are settled.", "At a charge of −4, it has 6 O at 2.19 Å and 2 Li at 2.54 to 2.63 Å, where Ta had 6 O at 1.90 to 2.07 Å, and one Li atom has moved 1.5 Å towards the defect's site. At a charge of 0, it has 6 O at 2.07 to 2.21 Å, where Ta had 6 O at 1.90 to 2.07 Å, and lies 0.4 Å off the site, and one O atom has moved 1.9 Å off its site, and two O have formed a bond of 1.42 Å. At a charge of +2, it has 5 O at 2.12 to 2.26 Å, where Ta had 6 O at 1.90 to 2.07 Å (of which 1 O is now 2.75 Å away), and lies 0.6 Å off the site, and one O atom has moved 1.7 Å off its site, and two O have formed a bond of 1.41 Å. At a charge of +3, with one unpaired electron and 91% of the atoms' spin on three O, it has 5 O at 2.09 to 2.33 Å, where Ta had 6 O at 1.90 to 2.07 Å (of which 1 O is now 2.91 Å away), and lies 0.8 Å off the site, and one O atom has moved 1.8 Å off its site, and two O have formed a bond of 1.31 Å. At a charge of +4, it has 6 O at 2.16 to 2.51 Å, where Ta had 6 O at 1.90 to 2.07 Å, and lies 0.8 Å off the site, and one O atom has moved 1.6 Å off its site, and two O have formed a bond of 1.41 Å.", "At a charge of −2 it can rearrange, but the best such structure that was found misses being stable by 0.11 eV where it comes nearest: it has 6 O at 2.17 to 2.49 Å, where Ta had 6 O at 1.90 to 2.07 Å, and one O atom has moved 0.8 Å away from the defect's site, and two O have formed a bond of 1.47 Å.", "The defect's own relaxation in HSE06 gained 0.09 eV at +4, 0.10 eV at +3, 0.07 eV at +2, 0.11 eV at +1, 0.09 eV at 0, 0.05 eV at −1, 0.04 eV at −2, 0.03 eV at −3 and 0.02 eV at −4.", "The following capture's numbers are only for information, and aren't settled, since one of its two states isn't counted as stable. At a charge of 0 the defect can capture an electron from the conduction-band bottom, which frees 3.21 eV. Its luminescence isn't settled, since with the atoms held the charge of −1 didn't stay on the defect, so these numbers are only for information. Of that relaxation, 0.23 eV is the correction for the cell's size, mostly for the ions' polarisation beyond it. The motion and its forces are only those within the cell. By the forces that set off that motion, the phonons' mean energy is 13 meV, and so the Huang–Rhys factor is 277. The two states' parabolas cross 0.01 eV up, which is the classical barrier to capture without light. Any error in HSE06's gap passes into these energies. This capture is at the level (0/−1), 2.22 eV above the valence-band top and 3.21 eV below the conduction-band bottom. That isn't among the levels above, since the state at a charge of −1 misses being stable by 0.28 eV where it comes nearest. In that state, with one unpaired electron and 93% of the atoms' spin on two O, it has 6 O at 2.07 to 2.30 Å, where Ta had 6 O at 1.90 to 2.07 Å, and lies 0.4 Å off the site, and 2 O atoms have moved 0.8 to 0.9 Å off their sites, and two O have formed a bond of 1.31 Å.", "In such a compound of Ta, HSE06's gap may be too wide as well as too narrow, and the levels' depths err with it.", "The search can miss holes that are trapped on separate anions, and the hybrid was given a further start for them only where its notes say so, on one choice of atoms. So a state with several holes may lie lower than any here, by some tenths of an eV or more, which would move or add levels on the valence band's side.", "At a charge of +4, +3 or +2, some of the holes are in a bond between the host's own O atoms. In HSE06 the lowest such bond that we found in the perfect crystal, calculated likewise, has its own level (+2/0) 0.88 eV above the valence-band top. The perfect crystal wasn't tried with several such bonds, which may attract each other, so a level at which a second one forms may still be the host's.", "This Na has no valence electron left to give once the defect's charge is −4, so at 0, +2 and +4 the further holes are on the host's atoms."], "on DD-RSH-CAM": ["Our DFT code then relaxed the perfect cell and nine of the defect's structures in DD-RSH-CAM, on the same lattice. The perfect cell's atoms moved by up to 0.04 Å, which gained 0.30 eV, and the defect's structures were given the same moves beforehand. The valence-band top and the gap of 6.54 eV are DD-RSH-CAM's by our DFT code for the crystal's own cell, whose atoms were relaxed likewise, but on a k-mesh and with its symmetry kept. That narrowed the gap by 0.01 eV. DD-RSH-CAM's share of exact exchange falls from 100% at short range to 22% at long range, which is the inverse of the crystal's electronic permittivity, and is half way between at 0.3 Å. Where a band edge is made of d levels whose shell isn't full, DD-RSH-CAM's gap can be far too wide: by 1 to 3 eV in the monoxides from MnO to NiO (Liu et al., 2020, J. Phys.: Condens. Matter 32, 015502). In our tests it is 0.7 eV too wide in TiO₂, whose shell is empty, and in LiCoO₂, whose cobalt has no moment, it is 6.5 eV where HSE06 gives 4.2.", "The study in r²SCAN has these doubts. At a charge of +1, but for the move of the valence-band top to HSE06's, holes are bound hardly more deeply than in the perfect crystal, if at all, and may lie on the host. So that charge isn't counted. Whether a charge more positive than 0 is stable isn't known, since that turns on an energy that this method can't give. The hybrid started only from its structures, so a level beside a charge of +1 isn't settled here either.", "At each structure's end our DFT code searched for a lower electronic state, with the net spin free. The atoms were held in that search, so it can miss a state that is lower only once they have moved. For the states that count it found none more than 0.03 eV lower.", "With r²SCAN, VASP also relaxed the states that are stable or nearly so in a larger supercell, of 190 atoms whose images lie 13.7 Å apart, and corrected them likewise. That changed their energies by −0.01 eV at +4, +0.18 eV at +3, +0.17 eV at +2, +0.05 eV at +1, −0.07 eV at 0, −0.10 eV at −1, −0.04 eV at −2, −0.02 eV at −3 and −0.03 eV at −4. DD-RSH-CAM wasn't run in that cell, and its energies at those charges are given the same changes. A still larger cell might move a level by up to as much again, either way. Any other charge takes the change of the nearest one that was repeated without a trapped carrier. Where its own hole is spread and not trapped, that state takes the change of the one without it.", "As the Fermi level rises through the gap, the defect's charge seems to go from +4 to +2, then 0, then −4. (+4/+2) isn't settled, and came out 2.20 eV above the valence-band top and 4.34 eV below the conduction-band bottom. It takes more than one electron at once, but there the charge +3 lies 0.07 eV higher, so near that a negative U isn't shown. (+2/0) isn't settled, and came out 2.28 eV above the valence-band top and 4.27 eV below the conduction-band bottom. It takes more than one electron at once, but there the charge +1 lies 0.03 eV higher, so near that a negative U isn't shown. (0/−4) lies 2.76 eV above the valence-band top and 3.78 eV below the conduction-band bottom. It takes more than one electron at once (negative U), and there the charge −1 lies 0.17 eV higher, −2 lies 0.03 eV higher and −3 lies 0.26 eV higher.", "Counting from the valence-band top, the study from r²SCAN's energies, in HSE06's gap of 5.4 eV, has (+4/+3) at 1.19 eV; (+3/+1) at 1.25 eV; (+1/0) at 1.40 eV; (0/−4) at 1.82 eV. That puts (+4/+3) 4.24 eV, (+3/+1) 4.19 eV, (+1/0) 4.03 eV and (0/−4) 3.61 eV below HSE06's conduction-band bottom. Not all of that study's levels are settled.", "At a charge of −4, it has 6 O at 2.19 Å and 2 Li at 2.54 to 2.63 Å, where Ta had 6 O at 1.90 to 2.07 Å, and one Li atom has moved 1.5 Å towards the defect's site. At a charge of 0, it has 6 O at 2.07 to 2.20 Å, where Ta had 6 O at 1.90 to 2.07 Å, and lies 0.4 Å off the site, and one O atom has moved 2.0 Å off its site, and two O have formed a bond of 1.40 Å. At a charge of +2, it has 5 O at 2.14 to 2.25 Å, where Ta had 6 O at 1.90 to 2.07 Å (of which 1 O is now 2.71 Å away), and lies 0.6 Å off the site, and one O atom has moved 1.7 Å off its site, and two O have formed a bond of 1.39 Å. At a charge of +4, it has 6 O at 2.15 to 2.50 Å, where Ta had 6 O at 1.90 to 2.07 Å, and lies 0.7 Å off the site, and one O atom has moved 1.6 Å off its site, and two O have formed a bond of 1.40 Å.", "At a charge of −2 it can rearrange, but the best such structure that was found misses being stable by 0.03 eV where it comes nearest: it has 6 O at 2.17 to 2.53 Å, where Ta had 6 O at 1.90 to 2.07 Å, and one O atom has moved 0.9 Å away from the defect's site, and two O have formed a bond of 1.45 Å.", "The defect's own relaxation in DD-RSH-CAM gained 0.22 eV at +4, 0.25 eV at +3, 0.17 eV at +2, 0.24 eV at +1, 0.17 eV at 0, 0.10 eV at −1, 0.10 eV at −2, 0.08 eV at −3 and 0.06 eV at −4.", "The following capture's numbers are only for information, and aren't settled, since one of its two states isn't counted as stable. At a charge of 0 the defect can capture an electron from the conduction-band bottom, which frees 3.61 eV. Its luminescence isn't settled, since with the atoms held the charge of −1 didn't stay on the defect, so these numbers are only for information. Of that relaxation, 0.22 eV is the correction for the cell's size, mostly for the ions' polarisation beyond it. The motion and its forces are only those within the cell. By the forces that set off that motion, the phonons' mean energy is 13 meV, and so the Huang–Rhys factor is 269. The two states' parabolas cross 0.00 eV up, which is the classical barrier to capture without light. Any error in DD-RSH-CAM's gap passes into these energies. This capture is at the level (0/−1), 2.93 eV above the valence-band top and 3.61 eV below the conduction-band bottom. That isn't among the levels above, since the state at a charge of −1 misses being stable by 0.17 eV where it comes nearest. In that state, with one unpaired electron and 95% of the atoms' spin on two O, it has 6 O at 2.08 to 2.30 Å, where Ta had 6 O at 1.90 to 2.07 Å, and lies 0.4 Å off the site, and 2 O atoms have moved 0.8 to 1.0 Å off their sites, and two O have formed a bond of 1.29 Å.", "At a charge of +4 or +2, some of the holes are in a bond between the host's own O atoms. In DD-RSH-CAM the lowest such bond that we found in the perfect crystal, calculated likewise, has its own level (+2/0) 1.66 eV above the valence-band top. The perfect crystal wasn't tried with several such bonds, which may attract each other, so a level at which a second one forms may still be the host's.", "This Na has no valence electron left to give once the defect's charge is −4, so at 0, +2 and +4 the further holes are on the host's atoms."]}, "run_times": ["HSE06 single point, with a search for lower states, in our DFT code, 2 runs (80 atoms): 482 to 805 s each on 8 vCPUs (AMD EPYC, Intel Xeon).", "HSE06 relaxation, with a search for lower states, in our DFT code, 10 runs (80 atoms): 239 to 2,660 s each on 8 vCPUs (AMD EPYC, Intel Xeon).", "HSE06 band edges of the host in our DFT code (10 atoms): 16 s on 16 vCPUs (AMD EPYC).", "HSE06 relaxation of the host's own cell in our DFT code (10 atoms): 72 s on 8 vCPUs (Intel Xeon).", "HSE06 band edges of the host in our DFT code (10 atoms): 183 s on 8 vCPUs (Intel Xeon).", "DD-RSH-CAM single point, with a search for lower states, in our DFT code, 2 runs (80 atoms): 613 to 2,685 s each on 8 vCPUs (AMD EPYC, Intel Xeon).", "DD-RSH-CAM relaxation, with a search for lower states, in our DFT code, 11 runs (80 atoms): 610 to 4,085 s each on 8 vCPUs (AMD EPYC, Intel Xeon).", "DD-RSH-CAM band edges of the host in our DFT code (10 atoms): 32 s on 16 vCPUs (AMD EPYC).", "DD-RSH-CAM relaxation of the host's own cell in our DFT code (10 atoms): 115 s on 8 vCPUs (AMD EPYC).", "DD-RSH-CAM band edges of the host in our DFT code (10 atoms): 120 s on 8 vCPUs (AMD EPYC).", "HSE06 single point of a reference in our DFT code, 2 runs (1 atoms): 18 to 27 s each on 8 vCPUs (AMD EPYC).", "r²SCAN single point, with a search for lower states, in our DFT code, 6 runs (80 atoms): 59 to 148 s each on 8 vCPUs (AMD EPYC, Intel Xeon).", "r²SCAN single point of a reference in our DFT code, 2 runs (1 atoms): 4 s each on 8 vCPUs (AMD EPYC).", "G₀W₀ of the host in our DFT code (10 atoms): 7 s on 16 vCPUs (AMD EPYC).", "G₀W₀ of a doped supercell in our DFT code, 3 runs (80 atoms): 79 to 83 s each on 16 vCPUs (AMD EPYC, Intel Xeon)."]}